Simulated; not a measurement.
{"formula": "Nb2C", "space_group": "P-3m1", "property": "optical response and colour of a metal", "method": {"name": "r²SCAN", "program": "dft", "known_error": "In our tests on 21 metals, its reflectance near 633 nm missed the measured one by 4 percentage points in the median, but by 19 to 28 in copper, TiN and AuAl₂, and in an earlier test by 38 in VN."}, "notes": ["The spectrum is that of independent particles, without local fields or spin–orbit coupling. The free electrons' damping isn't calculated, but taken as 0.1 eV. The transitions between bands are smeared by 0.1 eV, and their lifetimes, which would smooth peaks and dips, are left out.", "A reflectance is a flat surface's at normal incidence, and the colour is that of its mirror reflection in daylight. They and ε are means over polarisations. The film is free-standing and has that mean ε, and the sunlight is AM1.5G. The sphere is far smaller than the wavelength, and a value for a range is a mean over photon energy.", "The lowest plasmon is taken as the first energy at which ε₁ rises through zero with an ε₂ under 2, or under 5 if that zero is sharp. The strongest peak of energy loss can lie far higher. Over 8 eV ε₁ often grazes zero, so the plasmon can be many eV wide, and another zero could have counted. Its energy hasn't been tested against measurement.", "The remaining notes are on the crystal's structure and ground state.", "A real form can lie above another if it is made at high pressure or temperature. DFT can also misrank two forms, as r²SCAN puts rutile above anatase, and hcp Co above bcc."], "caution": "The crystal's structure or ground state is in some doubt; see the notes after the results.", "structure": {"cell": {"a": 3.133, "c": 4.983}, "sites": [["Nb", "2d", "1/3", "2/3", 0.2504], ["C", "1a", 0, 0, 0]], "relaxed_in": "r²SCAN", "starting_structure": "a calculated one from the Materials Project"}, "values": {"unscreened_plasma_energy_of_free_electrons_eV": 3.17, "least_unscreened_plasma_energy_over_polarisations_eV": 3.09, "polarisation_of_plasmon_and_onset": "none, as they are those of the mean ε", "lowest_plasmon_eV": 18.94, "interband_onset_eV": null, "reflectance_percent": {"450 nm": 50, "550 nm": 52, "633 nm": 54, "650 nm": 54}, "permittivity_at_633_nm": {"ε1": 5.2, "ε2": 24}, "interband_ε2": {"0.5 eV": 61, "0.75 eV": 47, "1 eV": 36, "1.25 eV": 28, "1.5 eV": 24, "2 eV": 24, "3 eV": 17, "5 eV": 12}, "colour_CIELAB": {"L*": 77, "a*": 0, "b*": 2, "C*": 2}, "sunlight_absorbed_by_an_opaque_piece_percent": 45, "daylight_through_a_10_nm_film_percent": 20, "width_of_hyperbolic_range_eV": 0.0, "absorption_of_a_small_sphere_in_water_um2_per_um3": {"400 to 700 nm": 12, "700 to 1350 nm": 4.5}, "mean_interband_ε2_from_800_to_2500_nm": 38}, "ground_state": {"method": "r²SCAN", "program": "dft", "energy_above_hull_meV_per_atom": 11, "magnetic_order": "none"}, "notes_on_the_results": {"notes": ["The DFT code found the electrons' ground state again for the spectrum, with its own PAW datasets, at the structure that an earlier build had relaxed. The spectrum's ε₁ includes, at each photon energy, the part from the empty bands above those that are summed, and from the atoms' cores where their datasets allow that.", "The free electrons' plasma energy is 3.17 eV (3.1 across c and 3.3 along c). The mean ε₁ first rises through zero at 0.44 eV, but with an ε₂ of 74 that is too damped to count as a plasmon. The lowest zero that is sharp, or has little loss, is the plasmon at 18.94 eV.", "The mean ε₂ of the transitions between bands is already over 1 at 0.3 eV, the lowest energy that is looked at, so no onset is given. A clear window, in which it stays under 1 just above the plasmon, is looked for only where the plasmon lies under 5 eV.", "At 633 nm, depending on the polarisation, it reflects 56% across c and 50% along c, a contrast of 6 points.", "The absorption of a small sphere of it in water has no strong, clear peak between 0.5 and 5 eV, but rises to 42 μm² per μm³ by 5 eV. The sphere's plasmon needs ε₁ near −3.5 and a small ε₂.", "From 3.99 eV to 5.09 eV, ε₁ is negative for one polarisation and positive for another, and that is the widest of several such stretches. But to count as hyperbolic it has to be larger in size than ε₂ in both, and no such range is 0.05 eV wide. Within that stretch it comes nearest at 4.20 eV, where ε is −1.0 + 15i across c and 3.8 + 17i along c.", "ε₁ only grazes zero at the plasmon of 18.94 eV, so a small change in ε₁ would remove that crossing. At energies just above the plasmon it stays under 0.01, and it turns negative again at 19.04 eV. Its widest positive stretch after that is from 21.40 eV to the spectrum's end, at 24.00 eV.", "The remaining notes are on the crystal's structure and ground state.", "The crystal lies 11 meV per atom above another structure of this formula, one from the Materials Project in space group Pnma."]}, "run_times": {"this_property": ["r²SCAN single point with independent-particle optics (3 atoms, 1,728 k-points, 25 empty bands, k·p interpolation between the k-points): 21 s on 16 vCPUs (Intel Xeon)."]}}